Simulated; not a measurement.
{"formula": "HgAsP", "space_group": "P1", "property": "Bader charges", "method": {"name": "r²SCAN, with Bader's analysis of the density", "program": "our DFT code", "known_error": "In our tests on over 100 crystals, our DFT code's and VASP's mean charges of an element differed by 0.01 e in the median, and by about 0.3 e at most, in perchlorates, where our DFT code's match a calculation with all the electrons."}, "notes": ["Sites are numbered by element in the order of the structure's list, and are given only where an element's atoms differ by 0.05 e or more.", "A Bader charge is not an oxidation state: in a salt it's usually smaller, and in an alloy it also counts how the atoms share the space.", "Our own script averages the atoms' charges, and gives any maximum of the density on a bond between two like atoms of a non-metal or metalloid to those atoms.", "The values leave out spin–orbit coupling."], "caution": "The crystal's structure or ground state is in some doubt; see the notes after the results.", "structure": {"cell": {"a": 4.883, "b": 5.065, "c": 6.478, "alpha": 73.37, "beta": 75.66, "gamma": 72.63}, "sites": [["Hg", "1a", 0, 0, 0], ["Hg", "1a", 0.4805, 0.4806, 0.0068], ["As", "1a", 0.6725, 0.7493, 0.3353], ["As", "1a", 0.6965, 0.9889, 0.6137], ["P", "1a", 0.0011, 0.3004, 0.4091], ["P", "1a", 0.2326, 0.3051, 0.6615]], "relaxed_in": "r²SCAN", "starting_structure": "a calculated one from the Alexandria database"}, "values": {"mean_charges_e": {"Hg": 0.1, "As": 0.07, "P": -0.17}, "charges_of_unlike_sites_e": {"Hg1": 0.16, "Hg2": 0.04, "As1": 0.05, "As2": 0.1}, "mean_basin_volumes_Å3": {"Hg": 26.9, "As": 23.3, "P": 21.9}}, "ground_state": {"method": "r²SCAN", "program": "our DFT code", "energy_above_hull_meV_per_atom": 83, "magnetic_order": "none"}, "notes_on_the_results": {"notes": ["The remaining notes are on the crystal's structure and ground state.", "In r²SCAN, a gap as narrow as this crystal's is often half the real one, or less."]}, "run_times": {"this_property": ["Our DFT code, r²SCAN single point with Bader charges (6 atoms, 288 k-points): 43 s on 4 vCPUs (Intel Xeon)."]}}